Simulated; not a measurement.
{"formula": "TaMn4Ru", "space_group": "F-43m", "property": "Mössbauer parameters", "of": {"nucleus": "99Ru"}, "method": {"name": "r²SCAN", "program": "dft", "known_error": "In our tests its isomer shifts missed 11 measured ones by 0.06 mm/s on average, of a range of 1.9."}, "notes": ["The parameters are for atoms at rest. Velocities are for the γ ray of 89.4 keV. The coupling is eQVzz, for the excited level's tabulated quadrupole moment Q of +231 mb (Stone, IAEA, INDC(NDS)-0833, 2021).", "The hyperfine field rests on the calculated magnetic order, leaves out its orbital and dipolar parts, which can be as large, and isn't given as a value. In our tests on two oxides, with parallel spins, it was 0.9 and 2.9 times the measured one.", "The isomer shift is against Ru metal, from the density at the nucleus by a straight line that is fitted to the measured shifts of 11 sites. Four of those are complex ions, which we calculated in salts of our own choice. We haven't compared this nucleus's calculated couplings with measured ones.", "Spin–orbit coupling is left out, which can move the gradients at and beside Ta. In our tests it moved some heavy elements' by next to nothing, and Bi's in Bi₂Se₃ by over half.", "The gradients are those of the magnetic state, whose order, uneven filling of the orbitals or slight distortion can give a site a gradient or an asymmetry that the structure's symmetry forbids.", "The remaining notes are on the crystal's structure and ground state.", "r²SCAN can give a metal moments that are too large, or that the real one lacks, and can choose the wrong order."], "caution": "The crystal's structure or ground state is in some doubt; see the notes after the results.", "values": {"sites": {"Ru": {"isomer_shift_mm_per_s": -0.18, "quadrupole_coupling_mm_per_s": 0.08, "Vzz_1e21_V_per_m2": 1.09, "asymmetry": 0.2, "Vzz_axis": "along ⟨110⟩", "contact_hyperfine_field_T": null}}}, "structure": {"cell": {"a": 6.846}, "sites": [["Ta", "4a", 0, 0, 0], ["Mn", "16e", 0.6246, 0.6246, 0.6246], ["Ru", "4c", 0.25, 0.25, 0.25]], "relaxed_in": "r²SCAN", "starting_structure": "a calculated one from the Alexandria database"}, "ground_state": {"method": "r²SCAN", "program": "dft", "energy_above_hull_meV_per_atom": 160, "magnetic_order": "ferrimagnetic", "kind_of_order_is_decided_in_this_method": false}, "notes_on_the_results": {"notes": ["At Ru the calculation gives a contact hyperfine field of −5.2 T, counted as positive along the crystal's net spin moment.", "By Löwdin's projections, Ru's d orbitals hold 7.39 electrons, and dxy + dx²−y² − (dxz + dyz)/2 − dz² is +0.01, with z along the axis of Vzz. These counts move charge from anions to cations, so they compare only between sites with like neighbours, and to about 0.03 electron. A positive imbalance makes Vzz more positive, but uneven p orbitals, which aren't counted, often outweigh it.", "The structure's symmetry would allow no gradient at Ru, but the magnetic order, or a distortion too slight to be shown, breaks that symmetry.", "The remaining notes are on the crystal's structure and ground state.", "The magnetic order is undecided, since the lowest states are too close to rank with confidence.", "In its magnetic order, a distortion strains the crystal by up to 2.7% and shifts atoms by up to 0.02 Å, which is averaged out in the structure that is given."]}, "run_times": {"this_property": ["r²SCAN single point with electric field gradients, 2 runs (6 atoms, spin-polarised): 72 s (13×13×13 k-mesh) and 2.9 min (17×17×17 k-mesh) on 16 vCPUs (AMD EPYC).", "r²SCAN single point (6 atoms, 10×10×10 k-mesh, spin-polarised): 2.2 min on 4 vCPUs (AMD EPYC).", "Together these used 74 vCPU-minutes."]}}